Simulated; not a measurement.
{"title": "On Ru(0001) with an adatom, one Ru atom takes 1 HCOO", "sort": "ligands on a metal's adatom", "process": "A model of a step in thermal atomic layer etching. Materials and reagents are varied systematically, so this pair needn't be a known or workable etch.", "surface": "Ru(0001) with an adatom. The reacting atom is the added Ru. It starts with 3 Ru as neighbours.", "notation": "Each energy is that of its equation's right side less the left, so it's negative where energy is released. What isn't in square brackets is a gas.", "series": [{"series": "On metals with an adatom, a metal atom takes 1 HCOO", "what_changes": "the surface", "here": "Ru(0001) with an adatom"}, {"series": "On Ru(0001) with an adatom, one Ru atom takes 1 of an anionic ligand", "what_changes": "the ligand", "here": "HCOO"}, {"series": "On Ru(0001) with an adatom, one Ru atom takes one HCOO after another", "what_changes": "their number", "here": 1}], "method": {"slab": "The slab was cut from the crystal at r²SCAN+rVV10's lattice, with 3 atomic layers, of which the lowest is held at the bulk's places. One further atom sits where the crystal would go on. For this record DFT relaxed all but the 25 held atoms of the slab's 76 (Ru₇₆), in a periodic cell of 13.49 by 13.49 Å at 60° (1.57 nm²) that is 25 Å high.", "dft": "Plane-wave PAW DFT in our DFT code, with a cutoff of 570 eV (around which the plane waves fade out), a 3×3 mesh of k-points centred on Γ, Gaussian smearing of 0.1 eV and a dipole correction. Each gas is one molecule in a box, at the same cutoff. Structures were converged on r²SCAN+rVV10's own forces, to 0.03 eV/Å unless a doubt says otherwise, by our optimiser, in which a learned potential only chooses the next point. Each energy is then a single point with a search for lower electronic states, magnetic ones included. The values in rev-vdW-DF2 and RPBE are such single points on r²SCAN+rVV10's structures, and not those methods' own minima or saddles. RPBE has no dispersion term, so can put a state that dispersion binds, as it does a large adsorbed molecule, far too high.", "search": "Each changed surface was searched with the potential PET-MAD-S 1.6, learned from r²SCAN without spin, with D3(BJ) added, in 144 relaxations from random starts, short hot dynamics and ligands placed anew. The lowest forms were then annealed and ranked again by a second learned potential, for further starts. Only forms in which every ligand is whole and bonded to the reacting atom, and no other metal atom has moved by over 1.6 Å, were counted. Each ligand also had to be no more than 0.3 Å further from the adatom than from the terrace. Molecules' shapes and spins were searched with the learned potential OrbMol-v2. DFT relaxed the lowest one or few of each, and its own lowest is given. A lower form may exist.", "crystal": "The bulk crystal is Ru in the space group P6_3/mmc, relaxed in r²SCAN+rVV10, with a 20×20×11 mesh of k-points."}, "known_errors": ["This sort of step hasn't been checked against measurements on surfaces.", "A search with twice the effort and another seed led DFT to a form of one of the changed surfaces over 0.1 eV lower in 11 of 46 repeated cases (by up to 1.33 eV). Those repeats were made without any deeper search. On halides, slabs with 1.5 to 2.1 times the atoms changed 12 cases' energies by 0.076 eV on average (2.1% of their mean size), and by at most 0.22. VASP, on the same structures and where it found the same total moments, changed 26 cases' energies by 0.035 eV on average (1.3% of their mean size), and by at most 0.18. A finer k-mesh changed 24 cases' energies by 0.007 eV on average (0.2% of their mean size), and by at most 0.08.", "Molecules and crystals passed our check of the changes between like cases, against measured or tabulated enthalpies, which include the vibrations that these energies lack. r²SCAN+rVV10's mean errors, with their shares of the enthalpies' mean size, were 0.17 eV (5%) for 19 sublimations of halides, 0.10 eV (9%) for 13 gaseous dimers and adducts, 0.31 eV (33%) for 9 gas reactions that each exchange two to four F for Cl (half of it from InF₃ alone) and 0.33 eV (35%) for 4 reactions that form gaseous acetylacetonates. In the first two groups its values mostly lie above the enthalpies. On r²SCAN+rVV10's structures the four shares were 4, 8, 50 and 52% in HSE06-D3(BJ); 11, 10, 39 and 46% in rev-vdW-DF2; 43, 42, 41 and 53% in RPBE; 4, 5, 35 and 24% in ωB97M-V.", "Energies are electronic ones, extrapolated to no smearing, with no zero-point, thermal or entropy terms and no spin–orbit coupling. They hold for this slab and coverage, and the slab's size wasn't varied for this case.", "These are differences between minima. No barrier was calculated, nor any decomposition of the ligands, and each gas is the one written molecule, though some would condense or form larger ones."], "doubts": ["Some of these results are doubtful; see the notes after them."], "values": [{"quantity": "energy to take up the last ligand from its acid", "definition": "[the starting surface] + HCOOH → [the surface with 1 HCOO on its Ru atom] + 0.5 H₂", "eV": {"r²SCAN+rVV10": -1.56, "rev-vdW-DF2": -1.38, "RPBE": -0.7}, "agreement": "The 2 methods with dispersion agree on the sign, and span 0.18 eV, or 12% of r²SCAN+rVV10's value. RPBE, without dispersion, has the same sign as r²SCAN+rVV10."}, {"quantity": "energy for the atom to leave with its ligands", "definition": "[the surface with 1 HCOO on its Ru atom] → [the surface without its Ru atom] + Ru(HCOO)", "eV": {"r²SCAN+rVV10": 5.45, "rev-vdW-DF2": 5.69, "RPBE": 4.22}, "agreement": "The 2 methods with dispersion agree on the sign, and span 0.24 eV, or 4% of r²SCAN+rVV10's value. RPBE, without dispersion, has the same sign as r²SCAN+rVV10."}, {"quantity": "energy of the whole removal from this site", "definition": "[the starting surface] + HCOOH → [the surface without its Ru atom] + Ru(HCOO) + 0.5 H₂", "eV": {"r²SCAN+rVV10": 3.88, "rev-vdW-DF2": 4.31, "RPBE": 3.52}, "agreement": "The 2 methods with dispersion agree on the sign, and span 0.43 eV, or 11% of r²SCAN+rVV10's value. RPBE, without dispersion, has the same sign as r²SCAN+rVV10."}, {"quantity": "energy of the whole removal from the bulk crystal", "definition": "[one Ru atom's share of the bulk crystal] + HCOOH → Ru(HCOO) + 0.5 H₂", "eV": {"r²SCAN+rVV10": 5.61, "rev-vdW-DF2": 6.04, "RPBE": 5.11}, "agreement": "The 2 methods with dispersion agree on the sign, and span 0.43 eV, or 8% of r²SCAN+rVV10's value. RPBE, without dispersion, has the same sign as r²SCAN+rVV10."}], "notes": ["In rev-vdW-DF2 the atoms' moments differ much from r²SCAN+rVV10's in the starting surface.", "In RPBE the atoms' moments differ much from r²SCAN+rVV10's in the starting surface."], "states": {"about": "All of these are r²SCAN+rVV10's, unless a key names another method. An atom's number is its place in the cell, and a bonded neighbour is any atom within about 1.3 times the sum of the covalent radii. Atoms' moments are Hirshfeld's. Where a molecule has no bound empty level, its LUMO is a state of its box. A d band's centre is taken from 10 eV below the Fermi level to 5 eV above. The dipole is the whole cell's, and is positive where its positive end is on top. Numbers differ from state to state. Positions are those of the reacting atom, its ligands and their bonded neighbours, or of the atoms around a vacancy, with the vacuum along +z.", "each": [{"state": "the starting surface", "formula": "Ru₇₆", "bonded_neighbours_Å": {"Ru76": "Ru69 2.41, Ru64 2.41, Ru68 2.41"}, "bonds_that_tie_it_to_the_surface_Å": {"Ru76": [2.41, 2.41, 2.41]}, "bader_charges_e": {"Ru76": 0.0}, "moments_muB": {"cell": 2.05, "Ru76": 1.57}, "work_function_eV": 4.77, "d_band_centres_from_the_fermi_level_eV": {"Ru76": -1.47}, "dipole_e_Å": 0.26, "positions_Å": "Ru64 10.79 4.57 10.15; Ru68 9.35 7.06 10.15; Ru69 12.23 7.06 10.15; Ru76 10.79 6.23 11.90"}, {"state": "the surface with 1 HCOO on its Ru atom", "formula": "Ru₇₆CHO₂", "other_starts_relaxed_by_dft_lie_higher_by_eV": [0.21, 0.24, 0.32], "bonded_neighbours_Å": {"Ru76": "O77 2.04, Ru68 2.33, Ru69 2.33, Ru64 2.47"}, "bonds_that_tie_it_to_the_surface_Å": {"Ru76": [2.33, 2.33, 2.47]}, "ligands'_bonds_to_metal_atoms_Å": ["HCOO: O77–Ru76 2.04, O79–Ru73 2.15"], "rise_from_its_starting_place_Å": -0.09, "bader_charges_e": {"Ru76": 0.25, "O77": -1.2, "O79": -1.23, "sum over the ligands": -0.64}, "moments_muB": {"cell": 0.67, "Ru76": 0.42, "O77": 0.01, "O79": 0.0}, "work_function_eV": 4.8, "d_band_centres_from_the_fermi_level_eV": {"Ru76": -1.52}, "dipole_e_Å": 0.23, "positions_Å": "Ru64 10.79 4.53 10.16; Ru68 9.32 7.06 10.14; Ru69 12.25 7.06 10.14; Ru73 10.79 9.36 10.16; Ru76 10.79 6.36 11.81; O77 10.79 7.62 13.42; C78 10.79 8.88 13.33; O79 10.79 9.59 12.31; H80 10.80 9.41 14.29"}, {"state": "HCOOH", "formula": "CH₂O₂", "bonded_neighbours_Å": {"H1": "O2 0.97"}, "bader_charges_e": {"H1": 0.59, "O4": -1.21}}, {"state": "H₂", "formula": "H₂", "bonded_neighbours_Å": {"H1": "H2 0.74"}, "bader_charges_e": {"H1": 0.0, "H2": 0.0}}, {"state": "the surface without its Ru atom", "formula": "Ru₇₅", "work_function_eV": 5.07, "dipole_e_Å": 0.0}, {"state": "Ru(HCOO)", "formula": "RuCHO₂", "other_starts_relaxed_by_dft_lie_higher_by_eV": [0.0, 0.0], "bonded_neighbours_Å": {"Ru1": "O4 2.20, O2 2.21, C3 2.53"}, "bader_charges_e": {"Ru1": 0.65, "O2": -1.2, "O4": -1.2}, "moments_muB": {"molecule": 3.0, "Ru1": 2.85}, "homo_lumo_gap_eV": {"r²SCAN+rVV10": 1.22}, "positions_Å": "Ru1 8.66 6.66 9.11; O2 8.88 7.96 7.34; C3 7.76 8.48 7.60; O4 7.08 8.11 8.60; H5 7.37 9.27 6.95"}]}, "notes_on_the_results": {"doubts": ["The program warned of the electronic state or energy of the surface with 1 HCOO on its Ru atom (unconfirmed state)."]}, "run_times": ["r²SCAN+rVV10 relaxation in our DFT code, with the learned potential PET-MAD choosing the steps, 5 runs (76 to 80 atoms): 628 to 3,618 s each on 32 vCPUs (AMD EPYC).", "r²SCAN+rVV10 single point in our DFT code, with a search for lower electronic states, 5 runs (76 to 80 atoms): 625 to 1,915 s each on 32 vCPUs (AMD EPYC).", "rev-vdW-DF2 single point in our DFT code, with a search for lower electronic states, 2 runs (76 to 80 atoms): 256 to 270 s each on 32 vCPUs (AMD EPYC).", "RPBE single point in our DFT code, with a search for lower electronic states, 2 runs (76 to 80 atoms): 220 to 282 s each on 32 vCPUs (AMD EPYC).", "search for low forms with the learned potential PET-MAD and D3(BJ), 2 runs (75 to 80 atoms): 1,035 to 1,611 s each on 16 vCPUs (AMD EPYC).", "anneals by molecular dynamics, and relaxations with a learned potential, and not DFT, 2 runs (75 to 80 atoms): 130 to 162 s each on one shared H100.", "search for a molecule's low forms with the learned potential OrbMol-v2, 3 runs (2 to 5 atoms): 11 to 59 s each on 8 vCPUs (AMD EPYC).", "r²SCAN+rVV10 relaxation of a molecule in our DFT code, with the learned potential OrbMol-v2 choosing the steps, 5 runs (2 to 5 atoms): 10 to 266 s each on 16 vCPUs (AMD EPYC).", "r²SCAN+rVV10 single point of a molecule in our DFT code, with a search for lower electronic states, 5 runs (2 to 5 atoms): 37 to 189 s each on 8 vCPUs (AMD EPYC).", "rev-vdW-DF2 single point of a molecule in our DFT code, with a search for lower electronic states, 3 runs (2 to 5 atoms): 16 to 83 s each on 8 vCPUs (AMD EPYC).", "RPBE single point of a molecule in our DFT code, with a search for lower electronic states, 3 runs (2 to 5 atoms): 8 to 53 s each on 8 vCPUs (AMD EPYC).", "r²SCAN+rVV10 relaxation in our DFT code, with the learned potential PET-MAD choosing the steps (75 atoms): 186 s on 16 vCPUs (AMD EPYC).", "r²SCAN+rVV10 single point in our DFT code, with a search for lower electronic states (75 atoms): 2,138 s on 16 vCPUs (AMD EPYC).", "rev-vdW-DF2 single point in our DFT code, with a search for lower electronic states (75 atoms): 595 s on 16 vCPUs (AMD EPYC).", "RPBE single point in our DFT code, with a search for lower electronic states (75 atoms): 503 s on 16 vCPUs (AMD EPYC).", "r²SCAN+rVV10 single point of the bulk crystal in our DFT code, with a search for lower electronic states (2 atoms): 7 s on 16 vCPUs (AMD EPYC).", "rev-vdW-DF2 single point of the bulk crystal in our DFT code, with a search for lower electronic states (2 atoms): 6 s on 16 vCPUs (AMD EPYC).", "RPBE single point of the bulk crystal in our DFT code, with a search for lower electronic states (2 atoms): 5 s on 16 vCPUs (AMD EPYC)."]}